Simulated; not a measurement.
{"series": "The ions of Fe(acac)ₙ, in the gas", "what_changes": "the number of acac ligands, n", "about": "These values are gathered from the members' own records, and the series may have further members that aren't given here. A pair of members is compared in the methods that have both. The methods disagree on it if two put it in opposite orders, each by more than any stated margin, and it's otherwise too close to tell if one is within that margin. Signs are counted likewise. A percentage is null where the mean size is within the margin. Agreement between methods doesn't show that they're right.", "quantities": [{"quantity": "the vertical ionisation energy, in eV", "methods_and_checks": ["Single points in PySCF, in a triple-zeta basis with diffuse functions (quadruple zeta for CCSD(T)), on ωB97X-D3(BJ) structures, with a shared spin–orbit shift and, unless the value is vertical, zero-point energy. A member may never have been made. The check that follows covers only the members that are marked as within it. On 24 measured vertical ionisation energies of transition metals' compounds (d⁰ and d¹⁰ halides and oxides, metallocenes and two carbonyls), ωB97M-V is off by a mean of 0.22 eV (2.3%), which passes the limit of 5% that was set beforehand, as do its trends."], "members": [{"member": "Fe(acac)", "note": "The methods disagree on the spin of Fe(acac): the quartet is lower in ωB97M-V, by up to 0.03 eV. The relaxed Fe(acac) is taken as the sextet in every method.", "ωB97M-V": 6.42, "PBE0-D3(BJ)": 6.54, "r²SCAN-D4": 6.56, "B2GP-PLYP-D3(BJ)": 6.59, "CCSD(T)": 6.66}, {"member": "Fe(acac)2", "ωB97M-V": 7.27, "PBE0-D3(BJ)": 7.02, "r²SCAN-D4": 6.72, "B2GP-PLYP-D3(BJ)": 7.27}, {"member": "Fe(acac)3", "note": "In ωB97M-V, Fe(acac)3⁺ at the neutral's structure is a mixture of spins (⟨S²⟩ is 7.00, against 6.00 for a pure quintet), and no energy is corrected for that. In r²SCAN-D4, Fe(acac)3⁺ at the neutral's structure slid away from the electronic state that it started in. Its own record has more doubts.", "ωB97M-V": 8.09, "PBE0-D3(BJ)": 7.76, "r²SCAN-D4": 7.23, "B2GP-PLYP-D3(BJ)": 8.18}], "agreement": {"margin": 0.05, "all methods": {"on_each_member's_sign": {"agree": 3, "disagree": 0}, "on_each_pair's_order": {"agree": 3, "disagree": 0}}, "PBE0-D3(BJ) against ωB97M-V": {"on_each_member's_sign": {"agree": 3, "disagree": 0}, "on_each_pair's_order": {"agree": 3, "disagree": 0}, "mean_difference": -0.153, "mean_absolute_difference_as_percent_of_the_mean_size": 3.2, "mean_absolute_difference_in_changes_between_members_as_percent_of_their_mean_size": 26.9}, "r²SCAN-D4 against ωB97M-V": {"on_each_member's_sign": {"agree": 3, "disagree": 0}, "on_each_pair's_order": {"agree": 3, "disagree": 0}, "mean_difference": -0.423, "mean_absolute_difference_as_percent_of_the_mean_size": 7.1, "mean_absolute_difference_in_changes_between_members_as_percent_of_their_mean_size": 59.9}, "B2GP-PLYP-D3(BJ) against ωB97M-V": {"on_each_member's_sign": {"agree": 3, "disagree": 0}, "on_each_pair's_order": {"agree": 3, "disagree": 0}, "mean_difference": 0.0867, "mean_absolute_difference_as_percent_of_the_mean_size": 1.2, "mean_absolute_difference_in_changes_between_members_as_percent_of_their_mean_size": 10.2}}}, {"quantity": "the adiabatic ionisation energy, in eV", "methods_and_checks": ["Single points in PySCF, in a triple-zeta basis with diffuse functions (quadruple zeta for CCSD(T)), on ωB97X-D3(BJ) structures, with a shared spin–orbit shift and, unless the value is vertical, zero-point energy. A member may never have been made. Each ion has the lowest form that any start reached. Other isomers weren't searched for, and may lie lower. The check that follows covers only the members that are marked as within it. On 23 measured adiabatic ionisation energies of transition metals' compounds (small oxides, carbonyls, Cp compounds and three monofluorides), ωB97M-V is off by a mean of 0.22 eV (2.9%), which passes the limit of 5% that was set beforehand, as do its trends."], "members": [{"member": "Fe(acac)", "note": "The methods disagree on the spin of Fe(acac): the quartet is lower in ωB97M-V, by up to 0.03 eV. The relaxed Fe(acac) is taken as the sextet in every method.", "ωB97M-V": 6.07, "PBE0-D3(BJ)": 6.18, "r²SCAN-D4": 6.19, "B2GP-PLYP-D3(BJ)": 6.2, "CCSD(T)": 6.24}, {"member": "Fe(acac)2", "ωB97M-V": 6.85, "PBE0-D3(BJ)": 6.64, "r²SCAN-D4": 6.36, "B2GP-PLYP-D3(BJ)": 6.82}, {"member": "Fe(acac)3", "note": "The methods disagree on the spin of Fe(acac)3⁺: the quintet is lower in ωB97M-V, by up to 0.16 eV. The relaxed Fe(acac)3⁺ is taken as the triplet in every method. The methods disagree on the spin of Fe(acac)3⁺: the septet is lower in ωB97M-V, by up to 0.16 eV. The relaxed Fe(acac)3⁺ is taken as the triplet in every method. Its own record has more doubts.", "ωB97M-V": 7.71, "PBE0-D3(BJ)": 7.46, "r²SCAN-D4": 6.42, "B2GP-PLYP-D3(BJ)": 7.45}], "agreement": {"margin": 0.05, "all methods": {"on_each_member's_sign": {"agree": 3, "disagree": 0}, "on_each_pair's_order": {"agree": 3, "disagree": 0}}, "PBE0-D3(BJ) against ωB97M-V": {"on_each_member's_sign": {"agree": 3, "disagree": 0}, "on_each_pair's_order": {"agree": 3, "disagree": 0}, "mean_difference": -0.117, "mean_absolute_difference_as_percent_of_the_mean_size": 2.8, "mean_absolute_difference_in_changes_between_members_as_percent_of_their_mean_size": 22.0}, "r²SCAN-D4 against ωB97M-V": {"on_each_member's_sign": {"agree": 3, "disagree": 0}, "on_each_pair's_order": {"agree": 3, "disagree": 0}, "mean_difference": -0.553, "mean_absolute_difference_as_percent_of_the_mean_size": 9.2, "mean_absolute_difference_in_changes_between_members_as_percent_of_their_mean_size": 86.0}, "B2GP-PLYP-D3(BJ) against ωB97M-V": {"on_each_member's_sign": {"agree": 3, "disagree": 0}, "on_each_pair's_order": {"agree": 3, "disagree": 0}, "mean_difference": -0.0533, "mean_absolute_difference_as_percent_of_the_mean_size": 2.0, "mean_absolute_difference_in_changes_between_members_as_percent_of_their_mean_size": 23.8}}}, {"quantity": "the adiabatic electron affinity, in eV", "methods_and_checks": ["Single points in PySCF, in a triple-zeta basis with diffuse functions (quadruple zeta for CCSD(T)), on ωB97X-D3(BJ) structures, with a shared spin–orbit shift and, unless the value is vertical, zero-point energy. A member may never have been made. Each ion has the lowest form that any start reached. Other isomers weren't searched for, and may lie lower. The check that follows covers only the members that are marked as within it. On 36 measured adiabatic electron affinities of transition metals' compounds (mostly oxides and carbonyls, with only two halides), ωB97M-V is off by a mean of 0.20 eV (9.8%), which passes the limit of 12% that was set beforehand, as do its trends."], "members": [{"member": "Fe(acac)", "note": "It's within the check. The methods disagree on the spin of Fe(acac): the quartet is lower in ωB97M-V, by up to 0.03 eV. The relaxed Fe(acac) is taken as the sextet in every method. In r²SCAN-D4 the vertical affinity is above the adiabatic one, by up to 0.19 eV in electronic energy, which a method's own lowest structures and states couldn't give. These are single points on ωB97X-D3(BJ)'s, so at least one of the two values is poor there.", "ωB97M-V": 0.65, "PBE0-D3(BJ)": 0.49, "r²SCAN-D4": 0.72, "B2GP-PLYP-D3(BJ)": 0.45, "CCSD(T)": 0.6}, {"member": "Fe(acac)2", "note": "It's within the check. In ωB97M-V, Fe(acac)2⁻ is a mixture of spins (⟨S²⟩ is 4.63, against 3.75 for a pure quartet), and no energy is corrected for that.", "ωB97M-V": 0.08, "PBE0-D3(BJ)": 0.16, "r²SCAN-D4": 0.29, "B2GP-PLYP-D3(BJ)": -0.06}, {"member": "Fe(acac)3", "note": "It's within the check. ", "ωB97M-V": 1.98, "PBE0-D3(BJ)": 1.76, "r²SCAN-D4": 1.48, "B2GP-PLYP-D3(BJ)": 1.93}], "agreement": {"margin": 0.05, "all methods": {"on_each_member's_sign": {"agree": 2, "disagree": 1}, "on_each_pair's_order": {"agree": 3, "disagree": 0}}, "PBE0-D3(BJ) against ωB97M-V": {"on_each_member's_sign": {"agree": 3, "disagree": 0}, "on_each_pair's_order": {"agree": 3, "disagree": 0}, "mean_difference": -0.1, "mean_absolute_difference_as_percent_of_the_mean_size": 17.0, "mean_absolute_difference_in_changes_between_members_as_percent_of_their_mean_size": 15.8}, "r²SCAN-D4 against ωB97M-V": {"on_each_member's_sign": {"agree": 3, "disagree": 0}, "on_each_pair's_order": {"agree": 3, "disagree": 0}, "mean_difference": -0.0733, "mean_absolute_difference_as_percent_of_the_mean_size": 28.8, "mean_absolute_difference_in_changes_between_members_as_percent_of_their_mean_size": 37.4}, "B2GP-PLYP-D3(BJ) against ωB97M-V": {"on_each_member's_sign": {"agree": 2, "disagree": 1}, "on_each_pair's_order": {"agree": 3, "disagree": 0}, "mean_difference": -0.13, "mean_absolute_difference_as_percent_of_the_mean_size": 14.4, "mean_absolute_difference_in_changes_between_members_as_percent_of_their_mean_size": 7.9}}}, {"quantity": "the peak of the total cross section for ionisation by electrons, in Å²", "methods_and_checks": ["The binary-encounter-Bethe (BEB) model, on PySCF's Hartree–Fock orbitals with its threshold moved to DFT's ionisation energy, or on G₀W₀'s levels from ωB97X-D3(BJ). Both have core potentials beyond Ne. On 1 measured peak cross section of a transition metal's compound, BEB on Hartree–Fock's levels is off by 0.30 Å² (2.0%), but that is too few to judge."], "members": [{"member": "Fe(acac)", "note": "The methods disagree on the spin of Fe(acac): the quartet is lower in ωB97M-V, by up to 0.03 eV. The relaxed Fe(acac) is taken as the sextet in every method.", "BEB on Hartree–Fock's levels": 16.6, "BEB on G₀W₀'s levels": 19.3}, {"member": "Fe(acac)2", "BEB on Hartree–Fock's levels": 29.7, "BEB on G₀W₀'s levels": 35.4}, {"member": "Fe(acac)3", "BEB on Hartree–Fock's levels": 44.7, "BEB on G₀W₀'s levels": 52.1}], "agreement": {"BEB on G₀W₀'s levels against BEB on Hartree–Fock's levels": {"on_each_member's_sign": {"agree": 3, "disagree": 0}, "on_each_pair's_order": {"agree": 3, "disagree": 0}, "mean_difference": 5.27, "mean_absolute_difference_as_percent_of_the_mean_size": 17.4, "mean_absolute_difference_in_changes_between_members_as_percent_of_their_mean_size": 16.7}}}, {"quantity": "the mean static electronic polarisability, in Å³", "methods_and_checks": ["ωB97M-V without its VV10 term, in PySCF, with all electrons in x2c-TZVPPall and diffuse functions. The polarisability is the electronic part alone, from the dipole in small static fields. The check that follows covers only the members that are marked as within it. On 16 measured polarisabilities (of hydrides, halides, three metallocenes and OsO4), ωB97M-V is off by a mean of 0.31 Å³ (3.6%), which passes the limit of 6% that was set beforehand, as do its trends."], "members": [{"member": "Fe(acac)", "note": "The methods disagree on the spin of Fe(acac): the quartet is lower in ωB97M-V, by up to 0.03 eV. The relaxed Fe(acac) is taken as the sextet in every method.", "ωB97M-V": 17.3}, {"member": "Fe(acac)2", "ωB97M-V": 25.3}, {"member": "Fe(acac)3", "ωB97M-V": 36.9}]}]}